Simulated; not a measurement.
{"material": "amorphous SiO₂/largely crystalline HfO₂ with an oxide layer of 50% Ge and 50% V, at 3.6×10¹⁴ cations/cm²", "family": "thinner and thicker dipole layers between amorphous silica and largely crystalline hafnia", "design": {"dopant": "V", "codopant": "Ge", "share": 50, "cations": 4}, "added_cations_1e14_per_cm2": {"Ge": 1.81, "V": 1.81}, "method": "Learned potentials made this structure. NEP89 quenched the two films, and PET-MAD relaxed them, and then, with every mass set to 25 u, melted the middle of the stack at 5000 K, held it at 3200 K for 4.5 ps, cooled it to 1400 K in 9 ps and then to 100 K, and relaxed it. r²SCAN at 500 eV (PAW, Γ point, dipole correction) then relaxed it for up to 12 steps, towards 0.12 eV/Å. Atoms tagged 0 stayed where the potentials put them, and those tagged 2 moved as one body. The undoped stacks' and crystalline oxides' values were calculated beforehand in the DFT code, with the same PAW files. A threshold shift is the vacuum step of a blank, which is the same stack with a layer of HfO₂, less this stack's. The blank's layer has as many cations as this one. What HSE06 adds to the blank is taken from a blank with eight. No cell was tested for whether bonds still join the silica to the hafnia.", "check_against_measurements": "At this dose the method failed its check. With La, Al and Y, mean shifts from the blank were 0.165 V off, where predicting no shift gives 0.166, though the three came out in the measured order. From the stack with no layer, which wasn't the check's zero, they were 0.05 V off. The measured values were interpolated or scaled from other doses, and the other elements and quantities are unchecked at this one. No measured shift was compared for Ge. No measured shift was compared for V.", "limits": "There is no silicon channel, gate metal or fixed charge, and the layer was put at the interface by hand. The potentials have no explicit long-range electrostatics. PET-MAD's energies favour large dipoles more than r²SCAN's do, so it probably exaggerates differences between layers. The slab's free faces can set its gap. The melt's height is fixed by an assumed volume for each oxide, which the added thickness mostly repeats.", "note": "This is one small glass. Its step scatters from glass to glass by 0.6 to 1.2 V, depending on the layer, so only the mean of many is a prediction. A state's shares are as the DFT code divides it among the atoms, and another division would give other shares.", "zero_of_the_shifts": "The blank only adds HfO₂ to HfO₂, which should shift nothing, yet its vacuum step lies 0.21 ± 0.05 V from that of the stack with no layer, for an unknown cause. So the zero of these shifts is unsure by about that much, and those from the blank were mostly more negative than the measured ones. This layer's mean shift is negative from the blank and positive from the stack with no layer, so the calculation doesn't show which way it moves a threshold.", "threshold_shift_of_all_cells_V": {"mean": -0.14, "standard_error": 0.072, "cells": 121, "mean_from_the_stack_with_no_layer": 0.063}, "r2SCAN": {"vacuum_step_hafnia_less_silica_eV": -0.77, "slab_gap_eV": 2.15, "highest_filled_state_shares": {"Si": 0.0, "O": 0.94, "Hf": 0.06, "Ge": 0.0, "V": 0.0}, "lowest_empty_state_shares": {"Si": 0.01, "O": 0.28, "Hf": 0.01, "Ge": 0.0, "V": 0.69}, "threshold_shift_V": -0.462, "largest_force_left_eV_per_angstrom": 0.112, "dopants": {"Ge": {"effective_coordination_number": 3.92, "oxygen_bond_angstrom": 1.752, "share_of_its_oxygens_on_Si": 0.14, "share_of_its_oxygens_on_Hf": 0.86}, "V": {"effective_coordination_number": 3.89, "oxygen_bond_angstrom": 1.705, "share_of_its_oxygens_on_Si": 0.25, "share_of_its_oxygens_on_Hf": 0.75}}, "Si_O_Si_bridges": 45, "oxygens_on_one_Si": 6, "O_O_bonds": 0}, "structure_from_the_learned_potentials": {"cell_angstrom": [10.5, 10.5, 28.0], "elements": "Si Si O O Si O Si O Si Si O O O O O O Si O O Si O O Si O O O O O Si O O O O Si O O Si Si O O Si O Si Si O O Si Si O O O O O O Si O O O O O O O Si O O Si O Si Si O O Si O O O Hf Hf O Hf Hf O Hf Hf O O O O O O Hf O O O O O O O O O Hf Hf O O O Hf Hf O O O Hf O O O O Hf O Hf O O Hf Hf O Hf Hf Hf Hf O O O O O Hf O Hf O O O O O Hf O O O Hf O O O O O Ge O V O Ge O O V", "tags": "1010111100011110001000011011000000011001111000111010100111000110000100011122122211121221221112212221211211121222212111221211212111222211212111221111111111111", "positions_angstrom": [[5.732, 2.718, 13.514], [3.743, 7.962, 6.109], [10.036, 7.757, 12.734], [6.683, 7.696, 8.004], [9.569, 6.467, 11.831], [1.326, 7.975, 9.378], [8.097, 9.798, 10.625], [2.716, 5.642, 9.171], [7.82, 4.75, 7.162], [2.595, 2.684, 7.439], [5.491, 1.182, 6.276], [2.034, 3.776, 11.968], [6.054, 7.315, 13.288], [3.943, 10.138, 13.097], [7.108, 9.816, 9.356], [7.615, 5.301, 8.681], [2.109, 6.927, 8.419], [10.08, 1.79, 8.275], [6.154, 6.809, 10.448], [6.416, 6.373, 8.889], [4.412, 10.348, 8.238], [3.906, 3.559, 7.758], [4.159, 0.345, 6.701], [8.376, 0.767, 11.286], [7.508, 8.751, 11.714], [9.396, 4.462, 6.999], [3.47, 1.692, 11.445], [5.039, 10.292, 10.688], [6.806, 7.455, 6.392], [1.114, 6.364, 7.287], [6.284, 1.548, 8.772], [2.072, 2.208, 8.875], [2.573, 7.153, 5.257], [4.028, 4.717, 8.879], [5.128, 5.672, 8.226], [0.217, 3.649, 10.08], [10.212, 8.088, 9.463], [6.64, 1.864, 7.206], [7.368, 5.939, 6.137], [10.219, 0.168, 13.018], [0.445, 3.84, 11.688], [8.03, 6.177, 12.107], [9.847, 1.208, 11.821], [9.496, 8.738, 6.464], [3.752, 9.564, 5.809], [1.523, 3.654, 6.765], [4.557, 0.615, 11.973], [0.579, 2.189, 9.451], [4.243, 4.024, 10.349], [0.493, 5.216, 5.069], [4.428, 3.545, 12.98], [6.892, 3.44, 6.929], [5.858, 1.433, 12.513], [9.544, 8.254, 8.025], [1.056, 6.641, 5.695], [9.745, 6.762, 10.253], [9.618, 9.342, 10.277], [0.472, 1.117, 10.654], [3.296, 7.754, 7.674], [2.926, 1.389, 6.548], [8.011, 1.134, 6.809], [9.97, 2.718, 12.373], [3.542, 3.303, 11.64], [10.473, 7.84, 5.512], [5.292, 7.533, 5.777], [9.605, 1.288, 6.781], [10.063, 10.273, 6.399], [5.677, 0.11, 9.245], [0.107, 3.94, 6.061], [7.954, 8.522, 5.922], [10.096, 2.412, 5.673], [6.827, 7.252, 11.889], [8.763, 0.42, 17.03], [6.877, 9.36, 19.359], [1.844, 4.053, 21.114], [8.564, 0.552, 22.496], [7.698, 4.031, 15.448], [4.562, 7.558, 20.92], [3.317, 0.554, 22.505], [5.978, 2.303, 21.395], [1.324, 3.509, 17.056], [9.752, 8.95, 16.83], [10.191, 2.01, 16.163], [9.815, 4.056, 20.91], [0.734, 2.617, 19.304], [9.814, 0.555, 20.913], [4.613, 2.307, 22.872], [2.637, 8.925, 17.721], [4.563, 0.558, 20.918], [0.731, 5.804, 21.395], [6.155, 6.232, 19.195], [8.459, 9.236, 14.81], [0.75, 0.334, 16.859], [9.812, 7.555, 20.91], [1.843, 7.556, 21.115], [3.144, 1.435, 18.08], [9.861, 2.306, 22.87], [7.421, 9.305, 22.919], [7.42, 5.8, 22.924], [6.755, 7.451, 15.216], [5.978, 9.304, 21.397], [9.245, 3.632, 16.834], [1.868, 5.569, 15.255], [2.17, 2.304, 22.931], [7.936, 7.52, 19.052], [8.231, 0.36, 19.095], [3.549, 0.413, 15.831], [2.172, 9.305, 22.93], [5.331, 6.692, 16.267], [3.316, 7.554, 22.507], [7.093, 0.554, 21.104], [4.563, 4.061, 20.92], [1.843, 0.554, 21.117], [7.921, 8.009, 17.027], [0.73, 2.304, 21.399], [6.257, 1.035, 17.389], [9.544, 3.986, 18.877], [5.707, 1.913, 14.984], [9.862, 9.3, 22.87], [8.567, 7.55, 22.496], [5.123, 5.406, 17.767], [7.42, 2.302, 22.918], [7.146, 0.537, 15.713], [2.216, 3.959, 18.872], [0.729, 9.303, 21.398], [2.339, 7.228, 16.61], [7.093, 4.054, 21.105], [0.81, 5.308, 19.248], [6.174, 3.954, 16.704], [9.468, 9.172, 18.818], [7.09, 7.552, 21.112], [3.316, 4.054, 22.506], [9.862, 5.801, 22.867], [8.566, 4.051, 22.494], [8.66, 5.722, 18.85], [8.347, 2.338, 19.19], [4.613, 5.805, 22.882], [8.496, 1.953, 15.035], [2.17, 5.805, 22.926], [4.672, 2.221, 16.908], [3.117, 5.827, 17.85], [7.982, 5.917, 15.152], [4.615, 9.306, 22.876], [5.976, 5.802, 21.403], [0.833, 2.802, 14.695], [3.208, 8.199, 15.054], [0.425, 7.422, 16.945], [4.245, 3.613, 18.327], [0.503, 9.035, 14.914], [4.118, 9.606, 14.752], [6.938, 3.739, 13.629], [1.949, 3.911, 15.477], [5.854, 9.483, 15.156], [2.46, 0.07, 17.266], [3.536, 3.37, 15.573], [10.485, 5.248, 12.277], [9.875, 9.14, 13.764]]}, "structure_after_r2SCAN": {"cell_angstrom": [10.5, 10.5, 28.0], "elements": "Si Si O O Si O Si O Si Si O O O O O O Si O O Si O O Si O O O O O Si O O O O Si O O Si Si O O Si O Si Si O O Si Si O O O O O O Si O O O O O O O Si O O Si O Si Si O O Si O O O Hf Hf O Hf Hf O Hf Hf O O O O O O Hf O O O O O O O O O Hf Hf O O O Hf Hf O O O Hf O O O O Hf O Hf O O Hf Hf O Hf Hf Hf Hf O O O O O Hf O Hf O O O O O Hf O O O Hf O O O O O Ge O V O Ge O O V", "tags": "1010111100011110001000011011000000011001111000111010100111000110000100011122122211121221221112212221211211121222212111221211212111222211212111221111111111111", "positions_angstrom": [[5.741, 2.767, 13.52], [3.743, 7.962, 6.109], [10.02, 7.762, 12.766], [6.683, 7.696, 8.004], [9.553, 6.477, 11.854], [1.321, 7.969, 9.375], [8.11, 9.8, 10.635], [2.71, 5.634, 9.159], [7.82, 4.75, 7.162], [2.595, 2.684, 7.439], [5.491, 1.182, 6.276], [2.044, 3.802, 11.957], [6.044, 7.36, 13.299], [3.948, 10.166, 13.077], [7.128, 9.829, 9.356], [7.615, 5.301, 8.681], [2.109, 6.927, 8.419], [10.08, 1.79, 8.275], [6.155, 6.813, 10.448], [6.416, 6.373, 8.889], [4.412, 10.348, 8.238], [3.906, 3.559, 7.758], [4.159, 0.345, 6.701], [8.405, 0.752, 11.33], [7.508, 8.75, 11.703], [9.396, 4.462, 6.999], [3.49, 1.722, 11.438], [5.065, 10.328, 10.694], [6.806, 7.455, 6.392], [1.114, 6.364, 7.287], [6.284, 1.548, 8.772], [2.072, 2.208, 8.875], [2.573, 7.153, 5.257], [4.028, 4.717, 8.879], [5.128, 5.672, 8.226], [0.214, 3.636, 10.085], [10.207, 8.086, 9.468], [6.64, 1.864, 7.206], [7.368, 5.939, 6.137], [10.307, 0.161, 13.039], [0.451, 3.841, 11.69], [8.013, 6.185, 12.121], [9.89, 1.186, 11.844], [9.496, 8.738, 6.464], [3.752, 9.564, 5.809], [1.523, 3.654, 6.765], [4.575, 0.65, 11.975], [0.581, 2.18, 9.456], [4.258, 4.043, 10.348], [0.493, 5.216, 5.069], [4.436, 3.58, 12.976], [6.892, 3.44, 6.929], [5.87, 1.472, 12.532], [9.544, 8.254, 8.025], [1.056, 6.641, 5.695], [9.729, 6.774, 10.272], [9.627, 9.348, 10.273], [0.489, 1.1, 10.651], [3.296, 7.754, 7.674], [2.926, 1.389, 6.548], [8.011, 1.134, 6.809], [10.011, 2.7, 12.385], [3.552, 3.33, 11.64], [10.473, 7.84, 5.512], [5.292, 7.533, 5.777], [9.605, 1.288, 6.781], [10.063, 10.273, 6.399], [5.688, 0.108, 9.244], [0.107, 3.94, 6.061], [7.954, 8.522, 5.922], [10.096, 2.412, 5.673], [6.814, 7.263, 11.899], [8.741, 0.57, 17.049], [6.641, 9.524, 19.344], [1.464, 4.244, 21.088], [8.184, 0.743, 22.47], [7.661, 4.125, 15.474], [4.182, 7.749, 20.894], [2.937, 0.745, 22.479], [5.598, 2.495, 21.369], [1.347, 3.578, 17.07], [9.685, 9.08, 16.917], [10.177, 2.103, 16.218], [9.434, 4.247, 20.883], [0.484, 2.819, 19.258], [9.433, 0.746, 20.887], [4.233, 2.498, 22.846], [2.678, 8.98, 17.694], [4.183, 0.749, 20.891], [0.35, 5.995, 21.369], [5.902, 6.359, 19.212], [8.492, 9.366, 14.831], [0.731, 0.378, 16.849], [9.432, 7.746, 20.884], [1.463, 7.747, 21.089], [3.142, 1.442, 18.072], [9.481, 2.498, 22.843], [7.041, 9.496, 22.893], [7.04, 5.991, 22.898], [6.687, 7.524, 15.26], [5.598, 9.495, 21.371], [9.228, 3.759, 16.818], [1.801, 5.644, 15.271], [1.79, 2.495, 22.905], [7.724, 7.719, 19.096], [7.933, 0.571, 19.022], [3.518, 0.486, 15.781], [1.791, 9.496, 22.904], [5.243, 6.755, 16.262], [2.935, 7.745, 22.481], [6.712, 0.745, 21.078], [4.183, 4.253, 20.894], [1.463, 0.745, 21.091], [7.804, 8.193, 17.039], [0.35, 2.495, 21.373], [6.263, 1.093, 17.405], [9.294, 4.181, 18.844], [5.705, 1.981, 14.998], [9.482, 9.491, 22.844], [8.187, 7.742, 22.47], [5.008, 5.466, 17.754], [7.039, 2.493, 22.892], [7.146, 0.619, 15.696], [2.037, 4.179, 18.93], [0.349, 9.494, 21.372], [2.254, 7.315, 16.606], [6.713, 4.245, 21.079], [0.561, 5.484, 19.198], [6.143, 4.026, 16.739], [9.288, 9.348, 18.873], [6.709, 7.743, 21.086], [2.935, 4.245, 22.48], [9.482, 5.992, 22.84], [8.186, 4.242, 22.468], [8.412, 5.92, 18.754], [8.084, 2.538, 19.146], [4.232, 5.996, 22.855], [8.496, 2.05, 15.055], [1.79, 5.996, 22.9], [4.624, 2.298, 16.932], [2.991, 5.919, 17.878], [7.939, 6.013, 15.2], [4.234, 9.498, 22.85], [5.596, 5.993, 21.377], [0.828, 2.86, 14.737], [3.179, 8.254, 15.038], [0.37, 7.566, 17.066], [4.113, 3.692, 18.312], [0.527, 8.996, 14.961], [4.094, 9.658, 14.738], [6.936, 3.799, 13.645], [1.94, 3.985, 15.49], [5.836, 9.56, 15.15], [2.454, 0.112, 17.227], [3.543, 3.466, 15.579], [10.466, 5.244, 12.275], [9.913, 9.151, 13.809]]}, "run_times": ["melt and quench of 2 cells with the learned potential PET-MAD, 64 runs (157 atoms): 1,964 to 4,456 s each on 4 vCPUs (AMD EPYC, Intel Xeon).", "r²SCAN relaxation, 128 runs (157 atoms): 90 to 927 s each on 16 vCPUs (AMD EPYC, Intel Xeon).", "HSE06 single point, 4 runs (157 atoms): 409 to 701 s each on 16 vCPUs (AMD EPYC)."]}